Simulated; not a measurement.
{"formula": "CoNi5Ir6", "space_group": "Immm", "property": "magnetic ground state among collinear orders", "method": {"name": "r²SCAN", "program": "dft", "known_error": "On metals of V to Ni other than oxides and halides in our tests, it told rightly whether a magnet has a net moment or is an antiferromagnet in 82 of 96, made strong magnets' net moments 14% too large on average, and gave moments to 13 of 22 that have no magnetic order. Its competing phases and elements may have used any of our builds. Put on one zero, their energies agreed within 0.13 meV per atom in nine of ten, but about one magnetic run in fifty ended in another state."}, "notes": ["The moments are spins alone, and a site's is that within a sphere whose radius is about 0.4 of its atom's shortest bond.", "A label such as Ni1 counts that element's sites, in the structure's order.", "The values with spin–orbit coupling rest on a further run, with no atom moved and the spins started along c. All the others leave it out.", "Moments that are too large can reverse the polarisation's sign, as they do in iron.", "r²SCAN puts the magnetic metals Cr, Fe and Co too low in energy beside many of their compounds, so one that has been made can seem unstable, most of all where that element is among its competing phases.", "In our tests r²SCAN made most magnetic metals' net moments too large, a few by over half. A weak moment can be several times too large, and even a large one may not be real."], "caution": "Some of these results are doubtful; see the notes after them.", "structure": {"cell": {"a": 3.763, "b": 7.066, "c": 11.297}, "sites": [["Co", "2a", 0, 0, 0], ["Ni", "2d", 0.5, 0, 0.5], ["Ni", "4i", 0, 0, 0.3331], ["Ni", "4j", 0.5, 0, 0.1651], ["Ir", "4h", 0, 0.2485, 0.5], ["Ir", "8l", 0, 0.2507, 0.1675]], "relaxed_in": "r²SCAN", "starting_structure": "a calculated one from the Alexandria database"}, "values": {"magnetic_order": "ferrimagnetic", "kind_of_order_is_decided_in_this_method": true, "net_moment_μB_per_formula_unit": 1.9, "magnetisation_T": 0.15, "site_moments_μB": {"Co": 2.13, "Ni1": -0.68, "Ni2": 0.51, "Ni3": -0.42, "Ir1": 0.06, "Ir2": 0.05}, "spin_polarisation_at_fermi_level_percent": -2, "with_spin_orbit": {"sizes_of_spin_moments_μB": {"Co": 2.09, "Ni": {"from": 0.31, "to": 0.58}}, "net_spin_moment_μB_per_formula_unit": 2.0}, "without_it_on_the_same_k_points": {"sizes_of_spin_moments_μB": {"Co": 2.14, "Ni": {"from": 0.44, "to": 0.7}}, "net_spin_moment_μB_per_formula_unit": 1.78}, "list_of_orders": [{"order": "parallel spins on Co with Ni1 and Ni3 opposed", "energy_meV_per_magnetic_atom": 0}, {"order": "spins opposed in none of the Co–Co pairs at 3.77 Å, all at 6.92 Å and none at 7.06 Å", "energy_meV_per_magnetic_atom": 7.3}, {"order": "spins opposed in all of the Co–Co pairs at 3.77 Å, half at 6.92 Å and none at 7.06 Å", "energy_meV_per_magnetic_atom": 10.4}, {"order": "spins opposed in none of the Co–Co pairs at 3.77 Å, half at 6.92 Å and none at 7.06 Å", "energy_meV_per_magnetic_atom": 12.6}]}, "ground_state": {"method": "r²SCAN", "program": "dft", "energy_above_hull_meV_per_atom": 72}, "notes_on_the_results": {"notes": ["By their coarse meshes of k-points, the list's energies can be several meV off.", "The polarisation is averaged over about 0.1 eV, and is negative since it favours the minority spin.", "Spins are opposed in all of the Ni1–Ni2 pairs at 2.66 Å and in all of the Co–Ni1 pairs at 3.53 Å.", "This is the lowest state found from eight collinear starts. The list's distances and energies, per magnetic atom, are from rougher runs with fewer k-points, on the structure relaxed from parallel spins. With the two compared states relaxed and with the full k-points, the best other state whose large spins aren't parallel lies 6.8 meV per magnetic atom higher. The list leaves out further states, from +18.2 up. The atoms that count as magnetic here are all of the Co and 3/5 of the Ni."]}}